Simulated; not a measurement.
{"formula": "PbB2O3F2", "space_group": "P31m", "property": "spin–orbit splittings at the band edges", "method": {"name": "r²SCAN with spin–orbit coupling", "program": "dft", "known_error": "In our tests on 11 semiconductors with no atom heavier than tellurium, r²SCAN's split-off energies were typically 5% under the measured ones (in Carrier and Wei, arXiv:cond-mat/0403409), while its gaps are usually too narrow, and its spin splittings have had only one test against measurement (Sakano et al., arXiv:1205.3005)."}, "notes": ["The bands, and so the gap, were made self-consistent with spin–orbit coupling, with no atom moved.", "Coordinates of k are in the reciprocal axes of the conventional cell.", "The remaining notes are on the crystal's structure and ground state.", "The gap in r²SCAN is typically 20 to 30% too narrow, by our tests.", "With spin–orbit coupling a gap in r²SCAN is usually too narrow, so it needn't be nearer the real one than the gap without."], "values": {"r²SCAN_gap_without_the_coupling_eV": 5.87, "r²SCAN_gap_with_the_coupling_eV": 5.22, "valence_top_at": "near k = (0.67, −0.33, 0.17)", "conduction_bottom_at": "near k = (0.48, 0, 0)", "valence_spin_splitting_meV": 0, "conduction_spin_splitting_meV": 10, "conduction_spin_splitting_coefficient_α_eV_Å": 0.16}, "structure": {"cell": {"a": 4.527, "c": 4.716}, "sites": [["Pb", "1a", 0, 0, 0], ["B", "2b", "1/3", "2/3", 0.4364], ["O", "3c", 0.3998, 0, 0.3381], ["F", "2b", "1/3", "2/3", 0.7451]], "relaxed_in": "r²SCAN", "starting_structure": "a calculated one from the Open Quantum Materials Database"}, "ground_state": {"method": "r²SCAN", "program": "dft", "energy_above_hull_meV_per_atom": 0, "magnetic_order": "none"}, "notes_on_the_results": {"notes": ["Without the coupling, the conduction edge at M has three levels within 1.69 eV. With it, the second pair of levels there lies 1.87 eV higher than the first, and the third 2.78 eV higher. The closest fit to one threefold level has a split-off energy of 1.88 eV. That doesn't count as a value, since levels so far apart may be unrelated, and fit by chance.", "Without the coupling, the valence edge isn't a threefold level that lies clear of the other bands, so it gets no split-off energy.", "Spins at the valence edge: the band's two branches lie within 1 meV of each other. The edge is a valley away from the k-points at which time reversal makes them meet, so it has no linear coefficient. Of such points the band comes nearest to the edge at M, 208 meV lower, near which its branches part by 2αk, with α of 0.36 eV Å along [2 1 0], 0.07 along [0 1 −3], and next to nothing at right angles to both.", "Spins at the conduction edge: the band's two branches lie 10 meV apart. The edge lies 0.033 Å⁻¹ from M, where time reversal makes them meet, and 2.8 meV lower than the band there. Near M they part by 2αk, with a linear coefficient α of 0.16 eV Å along [2 1 0] and next to nothing across it. The spins keep mostly to one axis, roughly along [0 1 0]. Their component along it makes up 98% of their squared length, with each direction of k weighted by its splitting squared. By the same measure, Rashba's pattern makes up 38%. The points that are equivalent to it, or nearly, have other axes, and over them all the share is 49%."]}, "run_times": {"this_property": ["r²SCAN+SOC single point with band energies (8 atoms, 5×5×5 k-mesh, with a search for the band edges over many further k-points): 9 s on 16 vCPUs (AMD EPYC)."]}}